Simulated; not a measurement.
{"formula": "CdZnSi2P4", "space_group": "I-4", "property": "electronic permittivity and Born charges", "method": {"name": "HSE06 perturbation theory, with the ions held, on the structure from r²SCAN", "program": "dft", "known_error": "In our tests of HSE06 on 19 crystals without moments, the electronic permittivity was typically 2% from the measured one, and at worst 35% too low."}, "notes": ["Those differ slightly, which adds to the error of any difference between the runs, and can by itself fail a check.", "The indices and the reflectance, at normal incidence, hold well below the gap and above the vibrations, and the polarisability is by Clausius and Mossotti's relation. A single permittivity is a mean over directions, and the single index and the reflectance follow from the mean electronic permittivity. The principal indices are listed lowest first, and the birefringence is their spread.", "Tensors have x along a and y in the plane of a and b, and a Born tensor is that of the atom at its site's listed position, with a row for each direction of the field. An element's sites are numbered in the structure's order.", "The structure's stability wasn't tested in HSE06.", "The remaining notes are on the crystal's structure and ground state.", "The gap in r²SCAN is typically 20 to 30% too narrow, by our tests."], "structure": {"cell": {"a": 5.527, "c": 10.512}, "sites": [["Cd", "2a", 0, 0, 0], ["Zn", "2c", 0, 0.5, 0.25], ["Si", "2b", 0, 0, 0.5], ["Si", "2d", 0, 0.5, 0.75], ["P", "8g", 0.2183, 0.2385, 0.6304]], "relaxed_in": "r²SCAN", "starting_structure": "a calculated one from the Open Quantum Materials Database"}, "values": {"electronic_permittivity": 8.98, "refractive_index": 3.0, "principal_refractive_indices": [2.99, 2.999, 2.999], "birefringence": 0.009, "reflectance_below_the_gap": 0.25, "electronic_polarisability_Å3_per_formula_unit": 27.9, "electronic_permittivity_tensor": [[8.99, 0, 0], [0, 8.99, 0], [0, 0, 8.94]], "born_charges_e": [{"site": "Cd", "mean": 1.8, "tensor": [[1.88, 0.03, 0], [-0.03, 1.88, 0], [0, 0, 1.62]]}, {"site": "Zn", "mean": 1.88, "tensor": [[2.07, 0, 0], [0, 2.07, 0], [0, 0, 1.51]]}, {"site": "Si1", "mean": 2.19, "tensor": [[2.03, -0.16, 0], [0.16, 2.03, 0], [0, 0, 2.52]]}, {"site": "Si2", "mean": 2.28, "tensor": [[2.27, 0.08, 0], [-0.08, 2.27, 0], [0, 0, 2.3]]}, {"site": "P", "mean": -2.04, "tensor": [[-2.01, 0.08, -0.01], [0.05, -2.12, -0.24], [0.01, -0.13, -1.99]]}]}, "ground_state": {"method": "r²SCAN", "program": "dft", "energy_above_hull_meV_per_atom": 14, "magnetic_order": "none"}, "run_times": {"this_property": ["HSE06 single point (8 atoms, 32 k-points): 10 s on 16 vCPUs (AMD EPYC).", "HSE06 DFPT permittivity and Born charges with their ground state (8 atoms, 32 k-points): 4.5 min on 16 vCPUs (AMD EPYC).", "HSE06 DFPT permittivity and Born charges with their ground state (8 atoms, 5×5×5 k-mesh, 6×6×6 k-mesh for the field's response in a reduced basis, 800-point k-mesh for the sum of the electric susceptibility, 3×3×3 k-mesh for the exact exchange in that response): 8.9 min on 32 vCPUs (AMD EPYC).", "r²SCAN DFPT permittivity and Born charges with their ground state (8 atoms, 32 k-points): 39 s on 4 vCPUs (AMD EPYC).", "r²SCAN DFPT permittivity and Born charges with their ground state (8 atoms, 5×5×5 k-mesh, further k-points of its own for the field's response): 16 s on 16 vCPUs (AMD EPYC).", "Together these used 6.1 vCPU-hours."]}}